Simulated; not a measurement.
{"formula": "LuAg2", "space_group": "I4/mmm", "property": "relaxed structure and ground state", "method": {"name": "optB86b-vdW", "program": "VASP 6.6.1", "in_general": "The crystal is relaxed with density functional theory in VASP, a plane-wave PAW code, using optB86b-vdW, a nonlocal van der Waals functional, with spin. DFT starts from a learned potential's guess (PET-MAD or PET-OMat) where that lies near the starting structure, and from the starting structure too where the guess goes far. A few collinear magnetic orders are tried wherever a moment survives, and the relaxation keeps the starting symmetry unless such an order lowers it. All this is at 0 K, for perfectly ordered crystals, without zero-point energy, spin–orbit coupling or a Hubbard U. VASP gives the energies, forces and stresses, and our own optimiser moves the atoms and the cell, with the stress corrected for the finite cutoff."}, "values": {"volume_Å3_per_atom": 19.93, "density_g_per_cm3": 10.85, "formation_energy_eV_per_atom": -0.34, "band_gap_eV": 0.0, "magnetic_order": "none"}, "structure": {"cell": {"a": 3.63, "c": 9.076}, "sites": [["Lu", "2a", 0, 0, 0], ["Ag", "4e", 0, 0, 0.3312]], "relaxed_in": "optB86b-vdW", "starting_structure": "a calculated one from the Materials Project", "before_relaxation": {"space_group": "I4/mmm", "cell": {"a": 3.638, "c": 9.055}, "sites": [["Lu", "2a", 0, 0, 0], ["Ag", "4e", 0, 0, 0.3316]]}}, "notes_on_the_results": {"notes": ["Relaxed LuAg₂: space group I4/mmm, 3 atoms in the primitive cell, 19.93 Å³ per atom, 10.85 g/cm³", "Neighbours: Lu has 10 Ag (8 at 2.99 and 2 at 3.01 Å) and 4 Lu at 3.63 Å. Ag has 5 Ag (4 at 2.96 and 1 at 3.06 Å) and 5 Lu (4 at 2.99 and 1 at 3.01 Å).", "Formation energy: −0.340 eV per atom, from hcp Lu (space group P6_3/mmc) and fcc Ag (space group Fm-3m).", "Magnetism: no moments. No lower state came from starting with parallel spins.", "Band gap (optB86b-vdW): none, so it is a metal. The density of states at the Fermi level, averaged over about 0.1 eV, is 0.35 per eV per atom."]}, "run_times": {"this_calculation": ["VASP, optB86b-vdW single point, 3 runs (3 atoms, light settings): from 27 s (400 k-points) to 45 s (75 k-points, spin-polarised) on 16 vCPUs, summing to 1.9 min.", "The learned potential PET-OMat, finite-difference Hessian to precondition DFT's relaxation, 2 runs (3 atoms): 8 to 10 s each on 4 vCPUs (Intel Xeon).", "VASP, optB86b-vdW relaxation, 2 runs (3 atoms, 3 steps): 86 s (400 k-points) and 5.0 min (1,944 k-points) on 16 vCPUs.", "VASP, optB86b-vdW single point with band energies (3 atoms, 864 k-points, bands at 153 k-points): 75 s on 16 vCPUs (Intel Xeon).", "Together these used 2.6 vCPU-hours."]}}